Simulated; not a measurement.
{"formula": "Mo3Ru", "space_group": "Pm-3n", "property": "relaxed structure and formation energy", "method": {"name": "r²SCAN", "program": "dft", "known_error": "On alloys and other crystals with few anions or none in our tests, it missed measured formation enthalpies by 0.05 eV per atom and volumes by 1.5% on average. Its competing phases and elements may have used any of our builds. Put on one zero, their energies agreed within 0.13 meV per atom in nine of ten, but about one magnetic run in fifty ended in another state."}, "notes": ["A learned potential took the relaxation's first steps, and DFT finished it. No distortion of lower symmetry was looked for, except any that an order of spins or orbitals brings, so the crystal may be unstable against one.", "The hull is built from a list of measured and predicted phases of these elements, in the same method. Most of those were relaxed by a learned potential and then loosely by DFT, which in a few left the potential's cell as it was.", "In our tests the cohesive energies of 22 transition metals missed by 0.4 eV per atom on average, and a compound carries its elements' errors in proportion.", "The states at the Fermi level are averaged over about 0.1 eV.", "The formation energy is relative to bcc Mo and hcp Ru.", "Our list of phases has no other structure of this formula, so none was compared."], "structure": {"cell": {"a": 4.957}, "sites": [["Mo", "6c", 0.25, 0, 0.5], ["Ru", "2a", 0, 0, 0]], "relaxed_in": "r²SCAN", "before_relaxation": {"source": "a calculated one from the Alexandria database", "space_group": "Pm-3n", "cell": {"a": 4.989}, "sites": [["Mo", "6c", 0.25, 0, 0.5], ["Ru", "2a", 0, 0, 0]]}}, "values": {"formation_energy_eV_per_atom": 0.055, "energy_above_hull_meV_per_atom": 72, "cohesive_energy_eV_per_atom": 5.74, "band_gap_eV": 0.0, "states_at_fermi_level_per_eV_per_atom": 1.0, "unenhanced_sommerfeld_coefficient_mJ_per_K2_per_mol_of_atoms": 2.37, "density_g_per_cm3": 10.6, "volume_Å3_per_atom": 15.23, "magnetic_order": "none", "dimensions_of_bonding": 3, "is_polar": false, "nearest_neighbours_Å": {"Mo–Mo": 2.48, "Mo–Ru": 2.77}, "neighbours": {"Mo": "10 Mo (2 at 2.48 and 8 at 3.04 Å) and 4 Ru at 2.77 Å", "Ru": "12 Mo at 2.77 Å [icosahedron]"}, "lowest_mixture_of_other_formulas": [{"formula": "Mo", "share_of_atoms": 0.667}, {"formula": "MoRu3", "space_group": "P6_3/mmc", "share_of_atoms": 0.333, "formation_energy_eV_per_atom": -0.05, "structure_is_from": "the Materials Project"}], "energy_above_that_mixture_meV_per_atom": 72}, "measured": ["Measured: band gap 0 eV (A15, a metal, no gap)."], "notes_on_the_results": {"notes": ["The relaxed crystal is itself among the listed phases, one built by analogy with a form of Mo₃Os.", "No lower state came from starting with parallel or opposed spins."]}, "run_times": {"relaxation_and_ground_state": ["The learned potential PET-MAD, first guess at the structure, which DFT may not use (8 atoms): 13 s on 4 vCPUs (AMD EPYC).", "r²SCAN single point, 13 runs: from 5 s (8 atoms, 256 k-points, light settings) to 35 s (16 atoms, 128 k-points, spin-polarised, light settings) on 4 vCPUs, summing to 2.5 min.", "r²SCAN single point (16 atoms, 128 k-points, spin-polarised, light settings): 8 s on 16 vCPUs (Intel Xeon 6975P-C).", "r²SCAN relaxation (8 atoms, 500 k-points, 4 steps): 9 s on 4 vCPUs (AMD EPYC).", "r²SCAN single point with band energies (8 atoms, 500 k-points, bands at 100 k-points): 14 s on 4 vCPUs (Intel Xeon 6975P-C).", "Together these used 15 vCPU-minutes."]}}